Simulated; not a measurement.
{"formula": "LiCaN", "space_group": "Pnma", "property": "lattice thermal conductivity", "of": {"temperature_K": 300}, "method": {"name": "the phonons' Boltzmann equation with three-phonon, four-phonon and isotope scattering, and wave-like tunnelling between branches, on forces from r²SCAN", "program": "The DFT code, phono3py 4.13 and FourPhonon 1.3, with our own scripts for the force constants", "known_error": "In our test of r²SCAN near 300 K on 44 crystals that are bonded in three dimensions, it lay typically 13% above single crystals' measured values and 50% above polycrystals', and one in ten was off by a factor of 2."}, "notes": ["The crystal is taken as perfectly ordered, and any mixing of its elements on one kind of site, as in a solid solution, would usually lower the conductivity, and greatly if their masses differ widely.", "The conductivity is a mean over directions, for the perfect lattice as it is at 0 K, whether or not that survives to this temperature.", "The force constants were fitted to the forces in 118 randomly displaced supercells, with Born charges found by perturbation theory with r²SCAN.", "The strongest bonds set the cubic forces' share, which says little of a loosely held atom.", "The carriers' medians are weighted by the heat that each mode carries, and that of the free path needn't be the product of the other two. These medians follow whichever modes still carry the heat, so more scattering can raise them.", "Branches are counted from the lowest at each wavevector.", "The phonons' mesh has 819 wavevectors, and a listed mode's share of the heat is that of all its equivalent wavevectors together. The modes nearest Γ also stand for the longer waves that the mesh misses, so their shares, and those of the lowest frequencies, depend on the mesh.", "Tunnelling between branches is in the conductivity, and is left out of the shares of the heat and of the medians.", "Wavevectors q are in the reciprocal axes of the conventional cell.", "The remaining notes are on the crystal's structure and ground state.", "The gap in r²SCAN is typically 20 to 30% too narrow, by our tests."], "values": {"conductivity_W_per_m_K": 9.0, "conductivity_by_axis_W_per_m_K": {"a": 8.2, "b": 12, "c": 6.9}, "isotopically_pure_conductivity_W_per_m_K": 9.2, "conductivity_in_100_nm_grains_W_per_m_K": 6.6, "conductivity_by_axis_within_one_100_nm_grain_W_per_m_K": {"a": 5.7, "b": 9.2, "c": 4.9}, "frequency_below_which_heat_is_carried_in_100_nm_grains_cm-1": {"50%": 125, "90%": 298}, "percent_of_heat_by_the_lowest_three_branches_in_100_nm_grains": 59, "lattice_thermal_diffusivity_mm2_per_s": 3.9, "isochoric_heat_capacity_MJ_per_m3_K": 2.32, "heat_carriers": {"median_free_path_nm": 24, "median_speed_km_per_s": 4.0, "median_lifetime_ps": 5.5, "percent_of_heat_capacity_that_carries_half_the_heat": 1.8}, "frequency_below_which_heat_is_carried_cm-1": {"50%": 103, "90%": 251}, "percent_of_heat_by_frequency_cm-1": {"0 to 50": 20, "50 to 100": 29, "100 to 150": 25, "150 to 200": 12, "200 to 250": 5, "250 to 300": 3, "300 to 350": 2, "350 to 400": 2, "over 400": 3}, "percent_of_heat_by_branch": {"1": 30, "2": 18, "3": 21, "4": 5, "5": 5, "6": 2, "7 to 36": 19}, "modes_that_carry_the_most_heat": [{"branch": 1, "at": "q = (1/7, 0, 0)", "equivalent_wavevectors": 2, "frequency_cm-1": 23, "speed_km_per_s": 4.1, "lifetime_ps": 150, "percent_of_heat": 2.7}, {"branch": 1, "at": "q = (0, 1/13, 0)", "equivalent_wavevectors": 2, "frequency_cm-1": 29, "speed_km_per_s": 4.2, "lifetime_ps": 96, "percent_of_heat": 2.4}, {"branch": 3, "at": "q = (1/7, 1/13, 0)", "equivalent_wavevectors": 4, "frequency_cm-1": 67, "speed_km_per_s": 7.3, "lifetime_ps": 17, "percent_of_heat": 2.0}, {"branch": 1, "at": "q = (1/7, 0, 1/9)", "equivalent_wavevectors": 4, "frequency_cm-1": 34, "speed_km_per_s": 3.8, "lifetime_ps": 56, "percent_of_heat": 1.8}, {"branch": 1, "at": "q = (1/7, 1/13, 1/9)", "equivalent_wavevectors": 8, "frequency_cm-1": 45, "speed_km_per_s": 4.1, "lifetime_ps": 25, "percent_of_heat": 1.7}, {"branch": 3, "at": "q = (1/7, 1/13, 1/9)", "equivalent_wavevectors": 8, "frequency_cm-1": 82, "speed_km_per_s": 7.0, "lifetime_ps": 8.7, "percent_of_heat": 1.7}, {"branch": 3, "at": "q = (0, 0, 1/9)", "equivalent_wavevectors": 2, "frequency_cm-1": 49, "speed_km_per_s": 7.2, "lifetime_ps": 24, "percent_of_heat": 1.7}, {"branch": 3, "at": "q = (1/7, 0, 0)", "equivalent_wavevectors": 2, "frequency_cm-1": 41, "speed_km_per_s": 7.2, "lifetime_ps": 28, "percent_of_heat": 1.5}], "heat_capacity_weighted_anharmonic_linewidth_percent_of_frequency": 2.0, "cubic_forces_at_classical_thermal_displacements_percent_of_harmonic": 16, "four_phonon_percent_of_heat_carrying_phonons_scattering": 3, "tunnelling_percent_of_conductivity": 5}, "structure": {"cell": {"a": 8.453, "b": 3.643, "c": 5.507}, "sites": [["Li", "4c", 0.047, 0.25, 0.074], ["Ca", "4c", 0.156, 0.25, 0.5255], ["N", "4c", 0.4075, 0.25, 0.7393]], "relaxed_in": "r²SCAN", "starting_structure": "a calculated one from the Materials Project"}, "ground_state": {"method": "r²SCAN", "program": "dft", "energy_above_hull_meV_per_atom": 0, "magnetic_order": "none"}, "notes_on_the_results": {"notes": ["The conductivity would be 4% higher without four-phonon scattering, and 2% lower in the relaxation-time approximation.", "Our own correction for the longest sound waves, which phono3py's mesh samples poorly, gives 10% of the conductivity.", "The grains' walls are taken to scatter every phonon. The conductivity in grains includes 0.41 W/(m K) of tunnelling, which was calculated again with the walls' scattering added to the modes' widths. The values by axis within one grain include tunnelling.", "Tunnelling isn't calculated again for the mean values without four-phonon scattering and with one isotope of each element, but is held at 0.41 W/(m K).", "By the fitted force constants, the lowest optical mode at Γ is 131 cm⁻¹, moving the atoms mostly along b, with 65% of its kinetic energy on Ca and 27% on N; and the lowest mode of the waves that double the cell, at q = (1/2, 0, 0), is 79 cm⁻¹, moving the atoms mostly along b, with 66% of its kinetic energy on Ca, 24% on N and 10% on Li. A mode can be low because its atoms are heavy, so these shares needn't show which atom is held most loosely.", "A separate calculation of its harmonic spectrum, by frozen waves, found no imaginary mode at its own wavevectors."]}, "run_times": {"this_property": ["Drawing of randomly displaced supercells: 2 s on 4 vCPUs (Intel Xeon).", "r²SCAN single point, 84 runs: from 7 s (60 atoms, 6 k-points) to 23 s (60 atoms, 3×3×3 k-mesh) on 16 vCPUs (AMD EPYC), summing to 16 min.", "r²SCAN single point, 38 runs: from 10 s (36 atoms, 12 k-points) to 26 s (48 atoms, 2×2×2 k-mesh) on 4 vCPUs (AMD EPYC), summing to 11 min.", "r²SCAN DFPT permittivity and Born charges with their ground state (12 atoms, 96 k-points, further k-points of its own for the field's response): 75 s on 4 vCPUs (Intel Xeon Platinum 8259CL).", "phono3py and FourPhonon, phonon Boltzmann transport with three-phonon scattering and randomly sampled four-phonon processes, after a fit of force constants to given forces (12 atoms, 819 three-phonon q-points): 5.6 min on 16 vCPUs (AMD EPYC).", "Together these used 6.5 vCPU-hours."]}}